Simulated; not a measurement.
{"material": "amorphous SiO₂/largely crystalline HfO₂ with an oxide layer of 75% Zr and 25% Lu", "family": "dipole layers between amorphous silica and largely crystalline hafnia", "design": {"dopant": "Zr", "codopant": "Lu", "share": 25}, "added_cations_1e14_per_cm2": {"Lu": 1.81, "Zr": 5.44}, "method": "Learned potentials made this structure. NEP89 quenched the two films, and PET-MAD relaxed them, and then, with every mass set to 25 u, melted the middle of the stack at 5000 K, held it at 3200 K for 4.5 ps, cooled it to 1400 K in 9 ps and then to 100 K, and relaxed it. r²SCAN at 500 eV (PAW, Γ point, dipole correction) then relaxed it for up to 12 steps, towards 0.12 eV/Å. Atoms tagged 0 stayed where the potentials put them, and those tagged 2 moved as one body. The undoped stacks' and crystalline oxides' values were calculated beforehand in the DFT code, with the same PAW files. A threshold shift is the vacuum step of a blank, which is the same stack with a layer of HfO₂, less this stack's.", "check_against_measurements": "This method missed its check: for six elements, differences between mean shifts were 0.32 V off, where 0.25 was allowed and predicting no change gives 0.44. That supports a large change's direction, and not its size. The other quantities are unchecked. No measured shift was compared for Lu. No measured shift was compared for Zr.", "limits": "There is no silicon channel, gate metal or fixed charge, and the layer was put at the interface by hand. The potentials have no explicit long-range electrostatics. PET-MAD's energies favour large dipoles more than r²SCAN's do, so it probably exaggerates differences between layers. The slab's free faces can set its gap. The melt's height is fixed by an assumed volume for each oxide, which the added thickness mostly repeats.", "note": "This is one small glass. Its step scatters from glass to glass by 0.6 to 1.2 V, depending on the layer, so only the mean of many is a prediction. A state's shares are as the DFT code divides it among the atoms, and another division would give other shares.", "zero_of_the_shifts": "The blank only adds HfO₂ to HfO₂, which should shift nothing, yet its vacuum step lies 0.26 ± 0.05 V from that of the stack with no layer, for an unknown cause. So the zero of these shifts is unsure by about that much, and those from the blank were mostly more negative than the measured ones. This layer's mean shift is negative from the blank and positive from the stack with no layer, so the calculation doesn't show which way it moves a threshold.", "threshold_shift_of_all_cells_V": {"mean": -0.093, "standard_error": 0.061, "cells": 127, "mean_from_the_stack_with_no_layer": 0.165}, "r2SCAN": {"vacuum_step_hafnia_less_silica_eV": -2.285, "slab_gap_eV": 3.679, "highest_filled_state_shares": {"O": 0.9, "Si": 0.02, "Hf": 0.01, "Zr": 0.01, "Lu": 0.07}, "lowest_empty_state_shares": {"O": 0.39, "Si": 0.0, "Hf": 0.61, "Zr": 0.0, "Lu": 0.0}, "threshold_shift_V": 0.659, "largest_force_left_eV_per_angstrom": 0.102, "dopants": {"Lu": {"effective_coordination_number": 4.55, "oxygen_bond_angstrom": 2.158, "share_of_its_oxygens_on_Si": 0.67, "share_of_its_oxygens_on_Hf": 0.44}, "Zr": {"effective_coordination_number": 5.59, "oxygen_bond_angstrom": 2.103, "share_of_its_oxygens_on_Si": 0.33, "share_of_its_oxygens_on_Hf": 0.76}}, "Si_O_Si_bridges": 39, "oxygens_on_one_Si": 18, "O_O_bonds": 0}, "structure_from_the_learned_potentials": {"cell_angstrom": [10.5, 10.5, 29.0], "elements": "O Si O O O O O O O O O O O Si Si Si O O Si Si O O O O Si Si O Si Si O Si O Si O O O O Si O Si Si O O O Si O O O O O Si O O O O O O O Si O Si O Si O O Si Si Si Si O O O O Hf O O O Hf O O O Hf O O Hf O O Hf Hf O O Hf O O O O Hf O O O O Hf Hf O Hf O Hf Hf O Hf O O O Hf O O Hf O O Hf O O O Hf Hf O Hf O O O O Hf Hf O O Hf O O O O O Hf O O Zr O O O Zr O O O O O Lu O O O Zr O Zr Lu O Zr O O Zr", "tags": "10011000111011110011001000001110011011000111110101101001111000011100110012112122211122112221111112212122222121121222112122112111221221122111222111111111111111111111111", "positions_angstrom": [[8.344, 3.783, 11.287], [8.002, 7.991, 5.988], [7.133, 3.147, 7.359], [7.808, 6.538, 9.431], [2.363, 5.585, 10.804], [8.863, 3.274, 5.451], [6.727, 7.056, 5.601], [1.797, 2.548, 8.438], [8.775, 7.663, 12.695], [3.124, 8.639, 12.715], [3.276, 7.87, 9.783], [3.029, 1.208, 6.524], [9.42, 7.149, 18.156], [7.128, 2.757, 11.294], [7.482, 0.18, 13.129], [3.406, 10.025, 11.978], [7.755, 9.486, 5.326], [6.931, 1.698, 5.102], [2.394, 4.907, 16.404], [3.149, 1.39, 14.259], [6.109, 5.636, 7.734], [7.339, 0.576, 7.462], [7.66, 9.822, 11.775], [2.779, 5.827, 8.34], [5.842, 5.8, 6.147], [6.678, 1.872, 8.229], [9.803, 2.257, 7.907], [6.895, 0.259, 5.904], [4.445, 8.944, 9.453], [0.607, 4.644, 12.489], [0.837, 5.08, 10.927], [10.271, 7.116, 8.119], [10.006, 3.238, 6.588], [0.239, 1.555, 12.862], [4.212, 5.413, 12.847], [5.298, 10.439, 5.906], [4.968, 5.844, 9.978], [5.656, 4.787, 12.795], [10.113, 4.796, 7.034], [2.876, 5.554, 6.74], [8.895, 7.682, 8.777], [6.986, 2.008, 9.842], [6.104, 4.262, 14.346], [7.431, 1.781, 12.727], [9.004, 8.872, 11.605], [10.174, 6.183, 10.811], [8.03, 8.326, 7.573], [4.487, 9.341, 16.657], [1.516, 6.285, 6.155], [2.099, 0.227, 11.296], [0.57, 0.602, 11.587], [4.183, 9.732, 8.072], [5.772, 3.492, 11.781], [0.881, 2.665, 5.939], [4.234, 6.1, 6.016], [9.145, 8.664, 10.006], [6.862, 5.834, 12.465], [4.513, 9.903, 10.754], [3.384, 6.256, 9.764], [3.01, 3.944, 6.546], [10.464, 6.344, 6.695], [6.355, 4.455, 5.332], [4.367, 0.51, 7.109], [0.406, 3.847, 9.983], [0.028, 1.261, 10.197], [6.203, 6.518, 9.104], [2.219, 2.569, 6.858], [7.271, 3.165, 5.746], [0.355, 2.462, 9.174], [5.794, 8.094, 9.13], [9.401, 7.14, 5.689], [5.075, 1.674, 8.012], [3.762, 4.675, 19.734], [9.204, 10.009, 23.47], [3.841, 9.954, 19.994], [5.466, 7.057, 14.811], [5.703, 8.545, 22.077], [9.315, 0.628, 19.772], [2.204, 0.768, 21.89], [2.204, 3.294, 22.078], [7.454, 0.802, 23.846], [5.941, 5.642, 16.129], [3.983, 4.389, 16.754], [9.1, 4.44, 14.006], [7.453, 7.427, 22.366], [3.952, 6.053, 23.838], [7.419, 6.771, 20.041], [4.113, 3.151, 18.459], [2.204, 10.01, 23.471], [3.955, 8.861, 23.898], [9.202, 0.763, 21.887], [5.602, 0.474, 19.825], [9.4, 1.835, 18.148], [3.914, 0.635, 13.04], [6.258, 10.142, 14.065], [10.394, 9.572, 16.567], [10.414, 0.304, 15.038], [3.954, 0.803, 23.841], [2.204, 8.544, 22.079], [2.144, 7.456, 18.292], [5.704, 6.02, 21.885], [2.142, 6.013, 19.72], [3.953, 2.178, 22.371], [9.203, 3.288, 22.082], [5.704, 4.762, 23.467], [7.45, 3.613, 23.896], [3.952, 7.429, 22.368], [0.656, 3.288, 13.966], [7.452, 8.861, 23.893], [7.499, 8.104, 17.93], [4.038, 1.949, 20.223], [0.455, 3.61, 23.896], [0.52, 10.002, 19.915], [5.704, 10.012, 23.47], [9.205, 8.54, 22.078], [0.451, 6.051, 23.846], [7.506, 2.779, 18.023], [3.981, 7.17, 20.185], [9.207, 6.012, 21.886], [2.208, 0.681, 19.691], [2.198, 6.017, 21.888], [3.954, 3.612, 23.896], [9.766, 2.18, 15.201], [9.342, 5.946, 19.745], [0.453, 7.423, 22.372], [0.449, 7.232, 20.255], [5.535, 5.827, 19.753], [4.285, 1.516, 15.413], [0.454, 8.86, 23.898], [7.453, 6.054, 23.838], [8.738, 9.485, 18.887], [2.203, 4.761, 23.47], [7.452, 2.176, 22.372], [2.218, 9.939, 18.104], [1.749, 4.94, 17.945], [0.454, 2.175, 22.37], [5.703, 3.295, 22.076], [7.433, 1.623, 20.054], [8.922, 4.226, 18.746], [0.46, 2.011, 20.218], [5.706, 0.769, 21.889], [9.204, 4.76, 23.47], [0.451, 0.8, 23.842], [1.855, 0.529, 14.816], [7.827, 3.134, 14.835], [7.391, 4.166, 16.522], [7.246, 9.318, 16.405], [1.277, 3.878, 15.83], [3.847, 8.652, 18.368], [5.523, 1.567, 18.074], [2.563, 2.802, 13.747], [10.338, 9.704, 11.969], [2.248, 2.28, 18.342], [0.541, 4.694, 20.056], [7.361, 8.137, 14.596], [6.052, 4.044, 18.873], [7.294, 1.68, 16.224], [8.725, 10.21, 14.087], [0.397, 3.339, 18.576], [5.55, 6.754, 17.929], [5.708, 0.266, 16.042], [3.546, 7.018, 13.892], [6.029, 9.246, 18.951], [0.417, 8.714, 18.297], [7.575, 6.784, 16.233], [2.542, 6.239, 15.553], [8.849, 5.511, 12.221]]}, "structure_after_r2SCAN": {"cell_angstrom": [10.5, 10.5, 29.0], "elements": "O Si O O O O O O O O O O O Si Si Si O O Si Si O O O O Si Si O Si Si O Si O Si O O O O Si O Si Si O O O Si O O O O O Si O O O O O O O Si O Si O Si O O Si Si Si Si O O O O Hf O O O Hf O O O Hf O O Hf O O Hf Hf O O Hf O O O O Hf O O O O Hf Hf O Hf O Hf Hf O Hf O O O Hf O O Hf O O Hf O O O Hf Hf O Hf O O O O Hf Hf O O Hf O O O O O Hf O O Zr O O O Zr O O O O O Lu O O O Zr O Zr Lu O Zr O O Zr", "tags": "10011000111011110011001000001110011011000111110101101001111000011100110012112122211122112221111112212122222121121222112122112111221221122111222111111111111111111111111", "positions_angstrom": [[8.351, 3.874, 11.258], [8.002, 7.991, 5.988], [7.133, 3.147, 7.359], [7.817, 6.556, 9.451], [2.369, 5.61, 10.785], [8.863, 3.274, 5.451], [6.727, 7.056, 5.601], [1.797, 2.548, 8.438], [8.8, 7.756, 12.608], [3.195, 8.884, 12.756], [3.319, 7.889, 9.812], [3.029, 1.208, 6.524], [9.456, 7.249, 17.897], [7.12, 2.863, 11.222], [7.428, 0.247, 12.966], [3.466, 10.201, 11.905], [7.755, 9.486, 5.326], [6.931, 1.698, 5.102], [2.318, 4.929, 16.197], [3.192, 1.645, 14.144], [6.109, 5.636, 7.734], [7.339, 0.576, 7.462], [7.694, 9.916, 11.611], [2.779, 5.827, 8.34], [5.842, 5.8, 6.147], [6.678, 1.872, 8.229], [9.803, 2.257, 7.907], [6.895, 0.259, 5.904], [4.478, 8.968, 9.453], [0.577, 4.682, 12.413], [0.845, 5.115, 10.864], [10.271, 7.116, 8.119], [10.006, 3.238, 6.588], [0.358, 1.64, 12.728], [4.251, 5.594, 12.661], [5.298, 10.439, 5.906], [4.986, 5.859, 9.955], [5.677, 4.933, 12.689], [10.113, 4.796, 7.034], [2.876, 5.554, 6.74], [8.895, 7.682, 8.777], [6.998, 2.048, 9.824], [6.075, 4.333, 14.211], [7.372, 1.865, 12.621], [9.043, 8.964, 11.534], [10.206, 6.247, 10.758], [8.03, 8.326, 7.573], [4.477, 9.464, 16.429], [1.516, 6.285, 6.155], [2.136, 0.24, 11.128], [0.632, 0.641, 11.48], [4.183, 9.732, 8.072], [5.787, 3.658, 11.652], [0.881, 2.665, 5.939], [4.234, 6.1, 6.016], [9.216, 8.709, 9.956], [6.913, 5.99, 12.471], [4.592, 9.964, 10.727], [3.407, 6.271, 9.752], [3.01, 3.944, 6.546], [10.464, 6.344, 6.695], [6.355, 4.455, 5.332], [4.367, 0.51, 7.109], [0.387, 3.892, 9.926], [0.004, 1.276, 10.139], [6.214, 6.537, 9.088], [2.219, 2.569, 6.858], [7.271, 3.165, 5.746], [0.349, 2.492, 9.145], [5.823, 8.116, 9.133], [9.401, 7.14, 5.689], [5.075, 1.674, 8.012], [3.797, 4.806, 19.493], [9.239, 10.117, 23.216], [3.882, 10.086, 19.754], [5.342, 7.08, 14.733], [5.738, 8.654, 21.823], [9.36, 0.748, 19.511], [2.239, 0.877, 21.636], [2.24, 3.402, 21.824], [7.489, 0.911, 23.592], [5.944, 5.665, 15.988], [3.928, 4.498, 16.516], [9.136, 4.517, 13.953], [7.488, 7.535, 22.112], [3.987, 6.161, 23.584], [7.454, 6.895, 19.794], [4.138, 3.268, 18.232], [2.239, 10.119, 23.217], [3.99, 8.969, 23.644], [9.237, 0.871, 21.633], [5.634, 0.6, 19.579], [9.436, 1.949, 17.891], [3.883, 0.952, 12.842], [6.171, 10.196, 13.835], [10.484, 9.605, 16.252], [10.448, 0.345, 14.73], [3.989, 0.911, 23.587], [2.239, 8.652, 21.825], [2.199, 7.575, 18.034], [5.74, 6.128, 21.631], [2.169, 6.14, 19.476], [3.989, 2.286, 22.117], [9.239, 3.397, 21.828], [5.739, 4.87, 23.213], [7.486, 3.721, 23.642], [3.987, 7.538, 22.114], [0.652, 3.345, 13.906], [7.488, 8.969, 23.639], [7.537, 8.212, 17.678], [4.077, 2.08, 19.987], [0.49, 3.718, 23.642], [0.545, 10.117, 19.656], [5.74, 10.12, 23.216], [9.24, 8.648, 21.824], [0.486, 6.159, 23.592], [7.543, 2.882, 17.802], [4.012, 7.301, 19.957], [9.242, 6.121, 21.632], [2.229, 0.799, 19.438], [2.233, 6.126, 21.634], [3.989, 3.72, 23.642], [9.734, 2.183, 14.975], [9.381, 6.054, 19.484], [0.488, 7.532, 22.118], [0.485, 7.356, 20.003], [5.558, 5.957, 19.509], [4.365, 1.686, 15.261], [0.489, 8.968, 23.644], [7.488, 6.162, 23.584], [8.8, 9.618, 18.57], [2.238, 4.87, 23.216], [7.488, 2.284, 22.118], [2.247, 10.065, 17.87], [1.769, 5.103, 17.743], [0.489, 2.283, 22.116], [5.739, 3.403, 21.822], [7.472, 1.747, 19.82], [8.942, 4.337, 18.514], [0.485, 2.122, 19.962], [5.741, 0.877, 21.635], [9.239, 4.869, 23.216], [0.487, 0.909, 23.588], [1.885, 0.8, 14.689], [7.831, 3.172, 14.633], [7.444, 4.226, 16.304], [7.231, 9.362, 16.13], [1.141, 3.814, 15.888], [3.886, 8.77, 18.148], [5.549, 1.701, 17.857], [2.616, 3.108, 13.754], [10.387, 9.772, 11.976], [2.29, 2.405, 18.121], [0.566, 4.812, 19.793], [7.228, 8.122, 14.338], [6.065, 4.213, 18.557], [7.318, 1.749, 16.038], [8.658, 10.324, 13.932], [0.431, 3.466, 18.265], [5.539, 6.899, 17.716], [5.735, 0.353, 15.841], [3.457, 7.101, 13.757], [6.086, 9.386, 18.699], [0.454, 8.828, 18.025], [7.562, 6.834, 16.008], [2.272, 6.166, 15.218], [8.906, 5.596, 12.169]]}, "run_times": ["melt and quench of 2 cells with the learned potential PET-MAD, 64 runs (167 atoms): 2,313 to 8,141 s each on 4 vCPUs (AMD EPYC, Intel Xeon).", "r²SCAN relaxation, 128 runs (167 atoms): 123 to 738 s each on 16 vCPUs (AMD EPYC, Intel Xeon).", "HSE06 single point, 4 runs (167 atoms): 659 to 696 s each on 16 vCPUs (AMD EPYC)."]}